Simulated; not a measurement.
{"material": "amorphous SiO₂/largely crystalline HfO₂ with an oxide layer of 75% Rb and 25% Y", "family": "dipole layers between amorphous silica and largely crystalline hafnia", "design": {"dopant": "Rb", "codopant": "Y", "share": 25}, "added_cations_1e14_per_cm2": {"Rb": 5.44, "Y": 1.81}, "method": "Learned potentials made this structure. NEP89 quenched the two films, and PET-MAD relaxed them, and then, with every mass set to 25 u, melted the middle of the stack at 5000 K, held it at 3200 K for 4.5 ps, cooled it to 1400 K in 9 ps and then to 100 K, and relaxed it. r²SCAN at 500 eV (PAW, Γ point, dipole correction) then relaxed it for up to 12 steps, towards 0.12 eV/Å. Atoms tagged 0 stayed where the potentials put them, and those tagged 2 moved as one body. The undoped stacks' and crystalline oxides' values were calculated beforehand in the DFT code, with the same PAW files. A threshold shift is the vacuum step of a blank, which is the same stack with a layer of HfO₂, less this stack's.", "check_against_measurements": "This method missed its check: for six elements, differences between mean shifts were 0.32 V off, where 0.25 was allowed and predicting no change gives 0.44. That supports a large change's direction, and not its size. The other quantities are unchecked. No measured shift was compared for Rb. Measured with Y alone, in other stacks: −0.14 V for 0.1 nm of its oxide, and −0.22 V for 0.7 nm (Zheng et al., IEEE Transactions on Electron Devices, 2022).", "limits": "There is no silicon channel, gate metal or fixed charge, and the layer was put at the interface by hand. The potentials have no explicit long-range electrostatics. PET-MAD's energies favour large dipoles more than r²SCAN's do, so it probably exaggerates differences between layers. The slab's free faces can set its gap. The melt's height is fixed by an assumed volume for each oxide, which the added thickness mostly repeats.", "note": "This is one small glass. Its step scatters from glass to glass by 0.6 to 1.2 V, depending on the layer, so only the mean of many is a prediction. A state's shares are as the DFT code divides it among the atoms, and another division would give other shares.", "zero_of_the_shifts": "The blank only adds HfO₂ to HfO₂, which should shift nothing, yet its vacuum step lies 0.26 ± 0.05 V from that of the stack with no layer, for an unknown cause. So the zero of these shifts is unsure by about that much, and those from the blank were mostly more negative than the measured ones.", "threshold_shift_of_all_cells_V": {"mean": -1.668, "standard_error": 0.107, "cells": 122, "mean_from_the_stack_with_no_layer": -1.406}, "r2SCAN": {"vacuum_step_hafnia_less_silica_eV": 2.431, "slab_gap_eV": 1.543, "highest_filled_state_shares": {"Si": 0.0, "O": 0.94, "Hf": 0.05, "Rb": 0.0, "Y": 0.0}, "lowest_empty_state_shares": {"Si": 0.3, "O": 0.67, "Hf": 0.0, "Rb": 0.03, "Y": 0.01}, "threshold_shift_V": -3.824, "largest_force_left_eV_per_angstrom": 0.583, "dopants": {"Rb": {"effective_coordination_number": 5.47, "oxygen_bond_angstrom": 2.83, "share_of_its_oxygens_on_Si": 0.59, "share_of_its_oxygens_on_Hf": 0.52}, "Y": {"effective_coordination_number": 3.83, "oxygen_bond_angstrom": 2.178, "share_of_its_oxygens_on_Si": 0.44, "share_of_its_oxygens_on_Hf": 0.56}}, "Si_O_Si_bridges": 44, "oxygens_on_one_Si": 8, "O_O_bonds": 0}, "structure_from_the_learned_potentials": {"cell_angstrom": [10.5, 10.5, 29.0], "elements": "Si O O O O O O O O O Si Si O Si O O O O O Si O O Si Si Si O O Si O O O O O Si Si Si Si O O O Si O Si O O Si O Si O O O O O O O Si Si O O Si O Si Si O O Si O O O O O Si Hf Hf O Hf Hf O O O Hf O Hf O O O O O O O O O O O Hf Hf O O O O O O O O O O O Hf O O O Hf O Hf Hf O Hf O O Hf O Hf Hf O O Hf O O Hf O O Hf Hf O Hf O O O Hf O Hf O O Hf O O Rb Rb O Y Rb Y Rb Rb Rb O O O", "tags": "01001000000011111010000110011010001111010101011010101011001001100001111011121212221222222221112211222112122112121211121212221112211121211112122111111111111111", "positions_angstrom": [[1.001, 0.464, 6.108], [2.666, 3.78, 9.461], [0.733, 9.462, 5.481], [10.414, 1.648, 5.766], [4.36, 0.317, 12.707], [9.079, 9.995, 8.445], [3.467, 5.588, 7.32], [7.79, 6.24, 5.12], [2.524, 7.428, 5.495], [0.857, 7.606, 7.432], [3.625, 1.691, 6.571], [9.263, 5.832, 5.702], [10.437, 10.343, 10.537], [5.862, 10.128, 12.532], [5.181, 1.339, 18.203], [6.823, 3.746, 11.677], [6.976, 6.428, 11.508], [1.061, 4.887, 7.669], [2.423, 1.682, 11.296], [0.24, 6.236, 8.062], [2.949, 3.075, 7.058], [9.174, 3.035, 7.799], [0.988, 7.881, 5.83], [7.767, 5.043, 11.16], [1.257, 8.242, 12.921], [4.939, 6.402, 5.171], [7.831, 2.153, 5.742], [1.61, 2.822, 10.352], [0.209, 6.246, 9.688], [4.55, 7.909, 7.252], [5.284, 2.128, 9.978], [6.599, 3.22, 7.799], [0.977, 0.293, 7.713], [2.572, 4.368, 7.932], [6.626, 2.272, 10.913], [10.463, 0.426, 9.064], [0.309, 5.596, 11.209], [7.536, 8.871, 10.286], [10.41, 6.859, 5.11], [5.471, 8.698, 11.759], [3.802, 6.824, 6.287], [7.935, 2.253, 9.946], [9.294, 2.764, 6.176], [7.912, 4.81, 9.553], [5.089, 1.95, 5.904], [6.418, 7.794, 10.828], [1.18, 6.717, 12.029], [7.906, 3.385, 8.776], [0.984, 4.078, 11.264], [3.947, 0.714, 7.805], [6.963, 9.729, 13.575], [9.305, 6.053, 7.326], [0.518, 2.041, 9.454], [6.349, 5.993, 7.282], [10.245, 8.739, 12.988], [6.223, 3.649, 16.245], [7.565, 9.588, 8.775], [6.233, 4.165, 5.345], [2.231, 9.402, 11.983], [6.339, 5.727, 5.675], [6.504, 0.295, 8.55], [4.96, 0.756, 9.09], [3.15, 0.198, 11.566], [2.498, 0.951, 5.66], [7.126, 8.416, 7.756], [6.422, 2.822, 6.212], [9.533, 4.225, 5.45], [9.272, 5.272, 11.761], [5.539, 7.266, 9.56], [1.896, 7.977, 14.345], [4.05, 10.385, 10.173], [5.906, 7.376, 7.987], [1.842, 3.01, 19.674], [0.249, 0.265, 18.384], [10.495, 0.172, 16.322], [8.862, 7.053, 23.461], [7.233, 5.212, 18.37], [1.858, 8.308, 21.877], [3.531, 9.466, 20.299], [1.862, 0.333, 22.072], [3.611, 9.72, 22.361], [5.361, 8.308, 21.879], [8.901, 2.752, 19.729], [0.114, 5.904, 23.885], [3.611, 3.097, 23.832], [8.861, 5.581, 22.075], [0.111, 8.343, 23.834], [5.36, 3.057, 21.876], [7.107, 3.096, 23.831], [7.111, 8.346, 23.837], [3.612, 0.657, 23.885], [7.06, 1.682, 19.929], [3.658, 4.128, 20.159], [0.192, 9.557, 20.228], [3.612, 4.468, 22.361], [0.111, 9.718, 22.363], [3.594, 1.661, 20.17], [8.625, 6.538, 18.829], [0.112, 3.095, 23.83], [7.11, 0.656, 23.89], [1.862, 3.058, 21.876], [5.972, 6.713, 18.559], [0.064, 4.215, 20.266], [3.612, 5.906, 23.888], [7.001, 5.096, 16.267], [8.86, 8.308, 21.879], [5.363, 0.332, 22.071], [3.521, 0.269, 18.768], [7.359, 2.513, 15.956], [5.36, 5.582, 22.072], [3.558, 6.96, 19.846], [7.111, 9.719, 22.365], [0.123, 1.724, 19.856], [1.863, 7.053, 23.459], [5.263, 2.848, 19.752], [1.954, 9.449, 18.136], [8.658, 0.951, 15.935], [8.86, 0.332, 22.076], [10.11, 6.353, 16.513], [5.362, 1.804, 23.459], [5.791, 3.715, 17.897], [8.861, 1.804, 23.461], [5.361, 7.054, 23.461], [7.11, 5.907, 23.885], [7.21, 9.246, 20.006], [5.18, 8.027, 19.751], [7.243, 10.253, 16.54], [0.112, 0.656, 23.886], [1.862, 1.805, 23.459], [1.6, 6.961, 17.958], [0.233, 6.92, 20.064], [1.905, 8.011, 19.697], [7.11, 4.469, 22.36], [5.123, 9.389, 18.274], [0.112, 4.469, 22.36], [8.792, 1.175, 18.138], [7.041, 4.257, 20.195], [9.636, 8.95, 18.005], [9.136, 8.189, 19.765], [1.864, 5.583, 22.069], [0.08, 5.576, 18.396], [3.607, 8.347, 23.831], [8.86, 3.058, 21.877], [6.852, 0.19, 18.493], [9.15, 1.185, 13.984], [8.967, 4.017, 18.171], [3.898, 4.779, 13.324], [7.515, 7.701, 15.93], [4.941, 3.527, 15.318], [9.024, 10.354, 12.433], [9.527, 4.219, 15.076], [0.695, 8.186, 16.423], [3.693, 5.487, 17.352], [2.666, 8.065, 9.552], [4.564, 0.795, 15.539], [6.718, 0.871, 11.732], [1.484, 4.177, 18.115], [1.984, 1.476, 18.174]]}, "structure_after_r2SCAN": {"cell_angstrom": [10.5, 10.5, 29.0], "elements": "Si O O O O O O O O O Si Si O Si O O O O O Si O O Si Si Si O O Si O O O O O Si Si Si Si O O O Si O Si O O Si O Si O O O O O O O Si Si O O Si O Si Si O O Si O O O O O Si Hf Hf O Hf Hf O O O Hf O Hf O O O O O O O O O O O Hf Hf O O O O O O O O O O O Hf O O O Hf O Hf Hf O Hf O O Hf O Hf Hf O O Hf O O Hf O O Hf Hf O Hf O O O Hf O Hf O O Hf O O Rb Rb O Y Rb Y Rb Rb Rb O O O", "tags": "01001000000011111010000110011010001111010101011010101011001001100001111011121212221222222221112211222112122112121211121212221112211121211112122111111111111111", "positions_angstrom": [[1.001, 0.464, 6.108], [2.66, 3.764, 9.434], [0.733, 9.462, 5.481], [10.414, 1.648, 5.766], [4.427, 0.332, 12.684], [9.079, 9.995, 8.445], [3.467, 5.588, 7.32], [7.79, 6.24, 5.12], [2.524, 7.428, 5.495], [0.857, 7.606, 7.432], [3.625, 1.691, 6.571], [9.263, 5.832, 5.702], [10.564, 10.156, 10.481], [5.919, 10.119, 12.502], [6.228, 1.907, 17.856], [6.914, 3.714, 11.677], [7.013, 6.426, 11.502], [1.061, 4.887, 7.669], [2.477, 1.688, 11.242], [0.24, 6.236, 8.062], [2.949, 3.075, 7.058], [9.174, 3.035, 7.799], [0.988, 7.881, 5.83], [7.795, 5.039, 11.181], [1.476, 8.267, 12.858], [4.939, 6.402, 5.171], [7.831, 2.153, 5.742], [1.616, 2.813, 10.36], [0.221, 6.262, 9.67], [4.55, 7.909, 7.252], [5.308, 2.165, 9.941], [6.599, 3.22, 7.799], [0.977, 0.293, 7.713], [2.572, 4.368, 7.932], [6.651, 2.278, 10.896], [10.477, 0.392, 9.08], [0.342, 5.617, 11.196], [7.548, 8.852, 10.258], [10.41, 6.859, 5.11], [5.51, 8.695, 11.755], [3.802, 6.824, 6.287], [7.942, 2.227, 9.9], [9.294, 2.764, 6.176], [7.92, 4.798, 9.557], [5.089, 1.95, 5.904], [6.444, 7.776, 10.84], [1.226, 6.748, 11.971], [7.906, 3.385, 8.776], [0.982, 4.095, 11.213], [3.947, 0.714, 7.805], [7.081, 9.791, 13.504], [9.305, 6.053, 7.326], [0.5, 1.994, 9.497], [6.349, 5.993, 7.282], [10.493, 8.769, 13.128], [7.083, 4.232, 15.961], [7.565, 9.588, 8.775], [6.233, 4.165, 5.345], [2.304, 9.43, 11.85], [6.339, 5.727, 5.675], [6.504, 0.295, 8.55], [4.98, 0.781, 9.091], [3.228, 0.227, 11.55], [2.498, 0.951, 5.66], [7.126, 8.416, 7.756], [6.422, 2.822, 6.212], [9.533, 4.225, 5.45], [9.309, 5.316, 11.731], [5.56, 7.257, 9.554], [2.406, 8.018, 14.084], [4.106, 10.39, 10.148], [5.906, 7.376, 7.987], [2.9, 3.573, 19.32], [1.286, 0.866, 17.996], [11.452, 0.897, 15.927], [9.914, 7.649, 23.106], [8.296, 5.775, 18.034], [2.91, 8.904, 21.522], [4.557, 10.062, 19.929], [2.913, 0.929, 21.716], [4.663, 10.316, 22.005], [6.412, 8.904, 21.524], [9.924, 3.317, 19.402], [1.166, 6.5, 23.529], [4.663, 3.693, 23.476], [9.913, 6.177, 21.72], [1.163, 8.939, 23.478], [6.411, 3.653, 21.52], [8.159, 3.692, 23.476], [8.162, 8.942, 23.481], [4.664, 1.253, 23.53], [8.083, 2.239, 19.623], [4.702, 4.71, 19.776], [1.222, 10.139, 19.834], [4.663, 5.064, 22.005], [1.163, 10.314, 22.008], [4.608, 2.23, 19.79], [9.69, 7.089, 18.5], [1.164, 3.691, 23.474], [8.162, 1.252, 23.535], [2.913, 3.654, 21.52], [7.078, 7.296, 18.339], [1.112, 4.79, 19.882], [4.664, 6.502, 23.532], [7.838, 5.688, 15.924], [9.912, 8.904, 21.524], [6.415, 0.928, 21.716], [4.548, 0.837, 18.393], [8.237, 3.116, 15.593], [6.412, 6.178, 21.717], [4.594, 7.57, 19.501], [8.162, 10.314, 22.01], [1.161, 2.304, 19.466], [2.914, 7.649, 23.104], [6.277, 3.407, 19.437], [2.958, 10.022, 17.742], [9.587, 1.566, 15.654], [9.912, 0.928, 21.721], [11.104, 6.773, 16.209], [6.414, 2.399, 23.104], [6.784, 4.309, 17.613], [9.913, 2.4, 23.105], [6.412, 7.649, 23.106], [8.161, 6.503, 23.53], [8.251, 9.814, 19.668], [6.216, 8.634, 19.445], [8.254, 10.826, 16.233], [1.164, 1.252, 23.53], [2.914, 2.401, 23.103], [2.602, 7.511, 17.628], [1.274, 7.507, 19.743], [2.933, 8.61, 19.367], [8.161, 5.065, 22.005], [6.16, 9.946, 17.913], [1.164, 5.065, 22.004], [9.778, 1.759, 17.816], [8.121, 4.823, 19.834], [10.615, 9.532, 17.626], [10.176, 8.752, 19.431], [2.916, 6.179, 21.713], [1.126, 6.095, 18.121], [4.659, 8.943, 23.475], [9.912, 3.654, 21.521], [7.886, 0.758, 18.219], [9.619, 1.359, 13.619], [9.992, 4.552, 17.794], [3.187, 4.889, 14.958], [8.358, 8.268, 15.701], [5.756, 3.986, 15.129], [9.198, 10.307, 12.424], [9.997, 5.012, 14.59], [1.585, 8.648, 16.147], [4.805, 6.181, 17.244], [2.716, 8.004, 9.615], [5.891, 1.253, 15.211], [6.727, 0.872, 11.671], [2.547, 4.724, 17.714], [3.028, 2.055, 17.782]]}, "run_times": ["melt and quench of 2 cells with the learned potential PET-MAD, 64 runs (158 atoms): 3,027 to 5,849 s each on 4 vCPUs (AMD EPYC).", "r²SCAN relaxation, 123 runs (158 atoms): 144 to 1,060 s each on 16 vCPUs (AMD EPYC, Intel Xeon).", "HSE06 single point, 4 runs (158 atoms): 428 to 952 s each on 16 vCPUs (AMD EPYC, Intel Xeon)."]}